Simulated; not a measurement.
{"series": "Monolayers of CuInP₂S₆'s type, with Ag, Sc and X", "what_changes": "the element X", "about": "These values are gathered from the members' own records, and the series may have further members that aren't given here. A pair of members is compared in the methods that have both. The methods disagree on it if two put it in opposite orders, each by more than any stated margin, and it's otherwise too close to tell if one is within that margin. Signs are counted likewise. A percentage is null where the mean size is within the margin. Agreement between methods doesn't show that they're right.", "quantities": [{"quantity": "the size of the polarisation, in pC/m", "methods_and_checks": ["Plane-wave PAW DFT in VASP, for free-standing layers with static nuclei, each in its method's own structure. Any values in HSE06 or the RPA are instead single points on the r²SCAN+rVV10 structures. Each layer's type of structure is assumed, and it may never have been made in that form. The cell is hexagonal, with 10 atoms. The polar shift is the height of the mobile ion (Cu or Ag) over the middle of the chalcogens' two planes. The barrier is the top of the path over the polar form, with that form's lattice held. Polarisations, energies and gaps weren't checked against measurements. r²SCAN+rVV10's polar displacements are 21% off those measured in bulk crystals."], "members": [{"member": "AgScP₂Se₆", "r²SCAN+rVV10": 0.0, "r²SCAN": 0.0, "PBEsol": 0.0, "LDA": 0.0}, {"member": "AgScP₂S₆", "r²SCAN+rVV10": 0.0, "r²SCAN": 0.0, "PBEsol": 0.0, "LDA": 0.0}], "agreement": {"margin": 0.1, "all methods": {"on_each_member's_sign": {"agree": 0, "disagree": 0, "too_close_to_tell": 2}, "on_each_pair's_order": {"agree": 0, "disagree": 0, "too_close_to_tell": 1}}, "r²SCAN against r²SCAN+rVV10": {"on_each_member's_sign": {"agree": 0, "disagree": 0, "too_close_to_tell": 2}, "on_each_pair's_order": {"agree": 0, "disagree": 0, "too_close_to_tell": 1}, "mean_difference": 0.0, "mean_absolute_difference_as_percent_of_the_mean_size": null, "mean_absolute_difference_in_changes_between_members_as_percent_of_their_mean_size": null}, "PBEsol against r²SCAN+rVV10": {"on_each_member's_sign": {"agree": 0, "disagree": 0, "too_close_to_tell": 2}, "on_each_pair's_order": {"agree": 0, "disagree": 0, "too_close_to_tell": 1}, "mean_difference": 0.0, "mean_absolute_difference_as_percent_of_the_mean_size": null, "mean_absolute_difference_in_changes_between_members_as_percent_of_their_mean_size": null}, "LDA against r²SCAN+rVV10": {"on_each_member's_sign": {"agree": 0, "disagree": 0, "too_close_to_tell": 2}, "on_each_pair's_order": {"agree": 0, "disagree": 0, "too_close_to_tell": 1}, "mean_difference": 0.0, "mean_absolute_difference_as_percent_of_the_mean_size": null, "mean_absolute_difference_in_changes_between_members_as_percent_of_their_mean_size": null}}}, {"quantity": "the energy with no polar shift over the polar form's, on that form's lattice, in meV per cell", "methods_and_checks": ["Plane-wave PAW DFT in VASP, for free-standing layers with static nuclei, each in its method's own structure. Any values in HSE06 or the RPA are instead single points on the r²SCAN+rVV10 structures. Each layer's type of structure is assumed, and it may never have been made in that form. The cell is hexagonal, with 10 atoms. The polar shift is the height of the mobile ion (Cu or Ag) over the middle of the chalcogens' two planes. The barrier is the top of the path over the polar form, with that form's lattice held. Polarisations, energies and gaps weren't checked against measurements. r²SCAN+rVV10's polar displacements are 21% off those measured in bulk crystals."], "members": [{"member": "AgScP₂Se₆", "r²SCAN+rVV10": 0.0, "r²SCAN": -0.03, "PBEsol": 0.0, "LDA": 0.0}, {"member": "AgScP₂S₆", "r²SCAN+rVV10": -0.01, "r²SCAN": 0.07, "PBEsol": 0.0, "LDA": 0.0}], "agreement": {"margin": 0.5, "all methods": {"on_each_member's_sign": {"agree": 0, "disagree": 0, "too_close_to_tell": 2}, "on_each_pair's_order": {"agree": 0, "disagree": 0, "too_close_to_tell": 1}}, "r²SCAN against r²SCAN+rVV10": {"on_each_member's_sign": {"agree": 0, "disagree": 0, "too_close_to_tell": 2}, "on_each_pair's_order": {"agree": 0, "disagree": 0, "too_close_to_tell": 1}, "mean_difference": 0.025, "mean_absolute_difference_as_percent_of_the_mean_size": null, "mean_absolute_difference_in_changes_between_members_as_percent_of_their_mean_size": null}, "PBEsol against r²SCAN+rVV10": {"on_each_member's_sign": {"agree": 0, "disagree": 0, "too_close_to_tell": 2}, "on_each_pair's_order": {"agree": 0, "disagree": 0, "too_close_to_tell": 1}, "mean_difference": 0.005, "mean_absolute_difference_as_percent_of_the_mean_size": null, "mean_absolute_difference_in_changes_between_members_as_percent_of_their_mean_size": null}, "LDA against r²SCAN+rVV10": {"on_each_member's_sign": {"agree": 0, "disagree": 0, "too_close_to_tell": 2}, "on_each_pair's_order": {"agree": 0, "disagree": 0, "too_close_to_tell": 1}, "mean_difference": 0.005, "mean_absolute_difference_as_percent_of_the_mean_size": null, "mean_absolute_difference_in_changes_between_members_as_percent_of_their_mean_size": null}}}, {"quantity": "the polar shift, in Å", "methods_and_checks": ["Plane-wave PAW DFT in VASP, for free-standing layers with static nuclei, each in its method's own structure. Any values in HSE06 or the RPA are instead single points on the r²SCAN+rVV10 structures. Each layer's type of structure is assumed, and it may never have been made in that form. The cell is hexagonal, with 10 atoms. The polar shift is the height of the mobile ion (Cu or Ag) over the middle of the chalcogens' two planes. The barrier is the top of the path over the polar form, with that form's lattice held. Polarisations, energies and gaps weren't checked against measurements. r²SCAN+rVV10's polar displacements are 21% off those measured in bulk crystals."], "members": [{"member": "AgScP₂Se₆", "r²SCAN+rVV10": 0.004, "r²SCAN": -0.002, "PBEsol": 0.0, "LDA": -0.001}, {"member": "AgScP₂S₆", "r²SCAN+rVV10": 0.003, "r²SCAN": -0.001, "PBEsol": -0.002, "LDA": 0.001}], "agreement": {"margin": 0.01, "all methods": {"on_each_member's_sign": {"agree": 0, "disagree": 0, "too_close_to_tell": 2}, "on_each_pair's_order": {"agree": 0, "disagree": 0, "too_close_to_tell": 1}}, "r²SCAN against r²SCAN+rVV10": {"on_each_member's_sign": {"agree": 0, "disagree": 0, "too_close_to_tell": 2}, "on_each_pair's_order": {"agree": 0, "disagree": 0, "too_close_to_tell": 1}, "mean_difference": -0.005, "mean_absolute_difference_as_percent_of_the_mean_size": null, "mean_absolute_difference_in_changes_between_members_as_percent_of_their_mean_size": null}, "PBEsol against r²SCAN+rVV10": {"on_each_member's_sign": {"agree": 0, "disagree": 0, "too_close_to_tell": 2}, "on_each_pair's_order": {"agree": 0, "disagree": 0, "too_close_to_tell": 1}, "mean_difference": -0.0045, "mean_absolute_difference_as_percent_of_the_mean_size": null, "mean_absolute_difference_in_changes_between_members_as_percent_of_their_mean_size": null}, "LDA against r²SCAN+rVV10": {"on_each_member's_sign": {"agree": 0, "disagree": 0, "too_close_to_tell": 2}, "on_each_pair's_order": {"agree": 0, "disagree": 0, "too_close_to_tell": 1}, "mean_difference": -0.0035, "mean_absolute_difference_as_percent_of_the_mean_size": null, "mean_absolute_difference_in_changes_between_members_as_percent_of_their_mean_size": null}}}, {"quantity": "the gap, in eV", "methods_and_checks": ["Plane-wave PAW DFT in VASP, for free-standing layers with static nuclei, each in its method's own structure. Any values in HSE06 or the RPA are instead single points on the r²SCAN+rVV10 structures. Each layer's type of structure is assumed, and it may never have been made in that form. The cell is hexagonal, with 10 atoms. The polar shift is the height of the mobile ion (Cu or Ag) over the middle of the chalcogens' two planes. The barrier is the top of the path over the polar form, with that form's lattice held. Polarisations, energies and gaps weren't checked against measurements. r²SCAN+rVV10's polar displacements are 21% off those measured in bulk crystals."], "members": [{"member": "AgScP₂Se₆", "r²SCAN+rVV10": 1.903, "r²SCAN": 1.946, "PBEsol": 1.552, "PBEsol with spin–orbit coupling": 1.475, "LDA": 1.467, "HSE06": 2.567}, {"member": "AgScP₂S₆", "r²SCAN+rVV10": 2.251, "r²SCAN": 2.288, "PBEsol": 1.881, "PBEsol with spin–orbit coupling": 1.873, "LDA": 1.783, "HSE06": 3.062}], "agreement": {"margin": 0.02, "all methods": {"on_each_member's_sign": {"agree": 2, "disagree": 0}, "on_each_pair's_order": {"agree": 1, "disagree": 0}}, "r²SCAN against r²SCAN+rVV10": {"on_each_member's_sign": {"agree": 2, "disagree": 0}, "on_each_pair's_order": {"agree": 1, "disagree": 0}, "mean_difference": 0.04, "mean_absolute_difference_as_percent_of_the_mean_size": 1.9, "mean_absolute_difference_in_changes_between_members_as_percent_of_their_mean_size": 1.7}, "PBEsol against r²SCAN+rVV10": {"on_each_member's_sign": {"agree": 2, "disagree": 0}, "on_each_pair's_order": {"agree": 1, "disagree": 0}, "mean_difference": -0.36, "mean_absolute_difference_as_percent_of_the_mean_size": 17.4, "mean_absolute_difference_in_changes_between_members_as_percent_of_their_mean_size": 5.5}, "PBEsol with spin–orbit coupling against r²SCAN+rVV10": {"on_each_member's_sign": {"agree": 2, "disagree": 0}, "on_each_pair's_order": {"agree": 1, "disagree": 0}, "mean_difference": -0.403, "mean_absolute_difference_as_percent_of_the_mean_size": 19.4, "mean_absolute_difference_in_changes_between_members_as_percent_of_their_mean_size": 14.4}, "LDA against r²SCAN+rVV10": {"on_each_member's_sign": {"agree": 2, "disagree": 0}, "on_each_pair's_order": {"agree": 1, "disagree": 0}, "mean_difference": -0.452, "mean_absolute_difference_as_percent_of_the_mean_size": 21.8, "mean_absolute_difference_in_changes_between_members_as_percent_of_their_mean_size": 9.2}, "HSE06 against r²SCAN+rVV10": {"on_each_member's_sign": {"agree": 2, "disagree": 0}, "on_each_pair's_order": {"agree": 1, "disagree": 0}, "mean_difference": 0.738, "mean_absolute_difference_as_percent_of_the_mean_size": 35.5, "mean_absolute_difference_in_changes_between_members_as_percent_of_their_mean_size": 42.2}}}]}